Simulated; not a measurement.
{"formula": "ZnSiSb2", "space_group": "I-42d", "property": "point defect", "of": {"defect": "Al on Zn's site"}, "method": {"name": "HSE06 supercell at one k-point, with the atoms held where r²SCAN+rVV10 left them after a search in PBEsol, and corrected for its size", "program": "VASP 6.6.1, with our DFT code for the band gap and the permittivities, and pydefect 0.10.1 for the correction"}, "notes": ["Charges from +1 to −1 were calculated, in a supercell of 48 atoms whose images lie 11.2 Å apart. There, at one mean-value k-point, away from Γ, VASP relaxed ten defect structures with PBEsol, and then, with r²SCAN+rVV10, the best at each charge that the defect held. A relaxation stops, often at its first step in the second functional, once it is predicted to gain under 4 meV more in the first or 8 meV in the second, and that gain is counted. One that runs out of steps may have up to 50 meV left. The size correction (after Kumagai and Oba) uses a static permittivity of 14.8 to 15.1 by axis.", "Only the nearest neighbours are listed, so longer bonds may be left out.", "A shallow level's depth isn't the hybrid's own, since the model takes its mass and permittivity from the study in r²SCAN.", "The remaining notes are on the crystal's structure and ground state.", "Without spin–orbit coupling, a narrow gap in r²SCAN+rVV10 of a compound of Sb, Te, Hg or Tl can be too wide as well as too narrow.", "With spin–orbit coupling a gap in r²SCAN+rVV10 is usually too narrow, so it needn't be nearer the real one than the gap without."], "structure": {"cell": {"a": 6.038, "c": 11.898}, "sites": [["Zn", "4a", 0, 0, 0], ["Si", "4b", 0, 0, 0.5], ["Sb", "8d", 0.2541, 0.25, 0.125]], "relaxed_in": "r²SCAN+rVV10", "starting_structure": "a calculated one from the Alexandria database"}, "values": {"host_band_gap_eV": 1.18, "stable_charges": [1, 0], "transition_levels": [{"charges": "+1/0", "above_valence_band_eV": 1.16, "below_conduction_band_eV": 0.01, "kind": "shallow donor"}]}, "ground_state": {"method": "r²SCAN+rVV10", "program": "our DFT code", "energy_above_hull_meV_per_atom": 40, "magnetic_order": "none"}, "notes_on_the_results": {"notes": ["VASP then ran HSE06 on three of the defect's structures and on the perfect cell, with the atoms held. Those are the states that were stable in r²SCAN or might become so, and the hybrid hasn't tested any other charge. The valence-band top is the perfect cell's highest level, moved by r²SCAN's step from its k-point to the true top, and the gap of 1.2 eV is HSE06's by our DFT code. These values leave out spin–orbit coupling, which narrows the ground state's gap by 0.19 eV.", "As the Fermi level rises through the gap, the defect's charge goes from +1 to 0. (+1/0) is shallow: no deeper state of its electron was found, and a hydrogen-like model with a calculated band mass of 0.23 free-electron masses binds it by roughly 0.014 eV. No negative state was found to be stable in the gap (though the crossing (+1/−1) lies only 0.31 eV inside the conduction band).", "Counting from the valence-band top, the study from r²SCAN+rVV10's energies, in the same gap, has (+1/0) shallow, about 0.014 eV from the conduction-band bottom by a hydrogen-like model.", "At a charge of +1, it has 4 Sb at 2.68 Å, where Zn had 4 Sb at 2.62 Å.", "At a charge of −1 the extra electrons spread widely from each of the search's usual starting structures that settled in PBEsol, whose conduction band lies too low. So three distorted starting structures were relaxed again at a k-point where that band lies 0.17 eV higher. The lowest structure that kept those electrons localised was relaxed in r²SCAN+rVV10 at the usual k-point, and kept them there too."], "on_the_method": {"known_error": "Twenty donors' levels were 0.13 eV from measured ones on average, but the eight deeper than 0.1 eV were 0.3 off and the worst 1.2."}}, "run_times": {"this_property": ["Our DFT code, r²SCAN single point, 2 runs (8 atoms): 7 s (75 k-points) and 12 s (200 k-points) on 4 vCPUs (AMD EPYC).", "Our DFT code, r²SCAN single point with band energies, 2 runs (8 atoms, 5×5×5 k-mesh): 12 s (bands at 24 k-points) and 17 s (bands at 70 k-points) on 4 vCPUs (AMD EPYC).", "Our DFT code, HSE06 single point with band energies (8 atoms, 75 k-points, bands at 5 k-points): 73 s on 16 vCPUs (Intel Xeon).", "Our DFT code, r²SCAN single point with band energies (8 atoms, 5×5×5 k-mesh, bands at 4 k-points): 13 s on 4 vCPUs (Intel Xeon).", "Our DFT code, r²SCAN DFPT Γ-point phonons, permittivity and Born charges with their ground state (8 atoms, 5×5×5 k-mesh, 9×9×9 k-mesh for the density and further k-points of its own for the field's response): 2.8 min on 16 vCPUs (Intel Xeon).", "pydefect, finite-size charge corrections, 12 runs: 2 to 3 s each on 4 vCPUs (AMD EPYC), summing to 29 s.", "Its runs, timed or not, include those on the perfect crystal, and the semilocal search for the defect's structures."]}}